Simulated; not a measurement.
{"formula": "La2ScTiO6", "space_group": "P2_1/c", "property": "band gap and magnetic moments under pressure", "method": {"name": "r²SCAN+U (U = 1.4 eV on Ti), from cells of slightly less and more volume with the shape and atoms relaxed, at 0 K", "program": "dft", "known_error": "In our tests of r²SCAN on nine mostly stiff crystals without moments, the gap's dE/d ln V was on average 1.0 eV from the measured one and its dE/dP 7 meV per GPa, though a soft crystal's error per GPa can be many times that, and those tests say nothing of a magnet's slopes."}, "notes": ["The remaining notes are on the crystal's structure and ground state.", "r²SCAN+U can choose the wrong magnetic order, or give one to a crystal that really has none.", "A U can give moments to a compound with one d electron that really has none, as it does the metal SrVO₃, and VO₂, whose ions really pair."], "caution": "Some of these results are doubtful; see the notes after them.", "values": {"gap_slope_with_pressure_meV_per_GPa": null, "gap_slope_with_log_volume_eV": null, "least_direct_gap_slope_with_log_volume_eV": 5.67, "log_moment_slope_with_log_volume": 0.15, "hydrostatic_bulk_modulus_GPa": 166}, "structure": {"cell": {"a": 5.665, "b": 5.725, "c": 9.752, "beta": 124.97}, "sites": [["La", "4e", 0.2623, 0.0487, 0.7521], ["Sc", "2a", 0, 0, 0], ["Ti", "2d", 0.5, 0, 0.5], ["O", "4e", 0.162, 0.0199, 0.2539], ["O", "4e", 0.2524, 0.7006, 0.045], ["O", "4e", 0.3456, 0.2062, 0.0509]], "relaxed_in": "r²SCAN+U (U = 1.4 eV on Ti)", "starting_structure": "a calculated one from the Alexandria database"}, "ground_state": {"method": "r²SCAN+U", "program": "dft", "energy_above_hull_meV_per_atom": 3, "band_gap_eV": 1.23, "magnetic_order": "ferromagnetic", "kind_of_order_is_decided_in_this_method": false}, "notes_on_the_results": {"notes": ["With 2% less and more volume (steps of 0.02 in ln V), and the shape and atoms relaxed, in the same magnetic order, the pressure changes by +3.46 and −3.19 GPa, which is a bulk modulus of 166 GPa. Each 1% of volume changes a by 0.22%, b by 0.56% and c by 0.20%, and the angles too.", "The r²SCAN+U gap changes by −71 meV when squeezed and by +63 meV when stretched. Those make no single slope, as the top of the valence bands moves to another k-point when stretched. The squeezed side alone gives a dE/d ln V of 3.56 eV and the stretched side 3.15, and neither counts as a result.", "The least direct gap changes by −117 meV when squeezed and by +110 meV when stretched, so its dE/d ln V is 5.67 eV and its dE/dP is −34.1 meV per GPa.", "The integral of the spin density's size, which is 0.11 μB per atom, changes by −0.28% when squeezed and by +0.31% when stretched, so d ln m/d ln V is 0.15. The net moment doesn't change.", "The remaining notes are on the crystal's structure and ground state.", "The magnetic order is undecided, since the lowest states are too close to rank with confidence.", "The gap depends on the order: in r²SCAN+U and on the same k-points, another state, with opposed spins and no net moment, has a gap that is 0.15 eV wider."]}, "run_times": {"this_property": ["r²SCAN+U relaxation in a fixed cell, 9 runs (20 atoms, 150 k-points, spin-polarised): from 28 s (1 step) to 1.8 min (5 steps) on 16 vCPUs (AMD EPYC), summing to 11 min.", "r²SCAN+U single point with band energies, 3 runs (20 atoms, 150 k-points, spin-polarised): from 31 s to 50 s (both of those: bands at 60 k-points) on 16 vCPUs (AMD EPYC), summing to 2.0 min.", "Together these used 3.5 vCPU-hours."]}}